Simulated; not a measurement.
{"formula": "CuPdO3", "space_group": "P-1", "property": "altermagnetism and spin splitting", "method": {"name": "r²SCAN+U (U = 3 eV on Cu)", "program": "dft", "known_error": "Its classing of a given order agreed with a second analysis for all 137 antiferromagnets in our tests, so it is as sure as the calculated order and structure."}, "notes": ["The remaining notes are on the crystal's structure and ground state.", "In our tests on ten oxides and oxychlorides of divalent Cu, the gap in r²SCAN with a U missed measured ones by 0.4 eV on average, and was from 1.0 too narrow to 0.4 too wide.", "r²SCAN+U can choose the wrong magnetic order, or give one to a crystal that really has none.", "Where Cu is beyond divalent, the gap and the moments can be false: r²SCAN with a U gave both to LaCuO₃, whose films are paramagnetic metals (Wang et al., arXiv:2504.07369, 2025).", "With a U, an order of the d orbitals can distort a crystal far more than it really does."], "values": {"is_altermagnet": false, "largest_spin_moment_within_a_sphere_μB": 0.65}, "structure": {"cell": {"a": 4.969, "b": 5.101, "c": 5.264, "alpha": 64.61, "beta": 89, "gamma": 63.52}, "sites": [["Cu", "2i", 0.1394, 0.2278, 0.432], ["Pd", "2i", 0.3384, 0.8157, 0.0231], ["O", "2i", 0.0509, 0.0022, 0.2531], ["O", "2i", 0.2731, 0.2743, 0.7642], ["O", "2i", 0.429, 0.3435, 0.2377]], "relaxed_in": "r²SCAN+U (U = 3 eV on Cu)", "starting_structure": "a calculated one from the Open Quantum Materials Database"}, "ground_state": {"method": "r²SCAN+U", "program": "dft", "energy_above_hull_meV_per_atom": 25, "magnetic_order": "antiferromagnetic"}, "notes_on_the_results": {"notes": ["In the calculated order, spins are opposed in all of the Cu–Cu pairs at 2.90 Å and in all at 3.04 Å. The real crystal's pattern can be another.", "It isn't an altermagnet, since an inversion takes one spin's atoms to the other's, which makes the two spins' bands the same at every k-point. None of the orders that were searched is one.", "The remaining notes are on the crystal's structure and ground state.", "The crystal's relaxation began in space group R-3 with 10 atoms in the primitive cell, and didn't keep that symmetry.", "The crystal lies 25 meV per atom above another structure of this formula, one from Alexandria in space group Cmmm."]}}